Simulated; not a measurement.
{"formula": "SrP", "space_group": "P-62m", "property": "quasiparticle band gap", "method": {"name": "G₀W₀ from r²SCAN, without phonons or spin–orbit coupling, but for the values that name the coupling", "program": "dft", "known_error": "In our tests on 44 semiconductors without heavy atoms, none an oxide, G₀W₀ from r²SCAN missed the measured band gap by 0.15 eV on average, and was more often too wide."}, "notes": ["For the gap with spin–orbit coupling, each band edge is moved as the coupling moves it in r²SCAN.", "The DFT code gives the quasiparticle levels, and our own scripts extrapolate them in plane waves and k-points and interpolate them onto a denser mesh of k-points."], "values": {"band_gap_eV": 1.54, "gap_type": "indirect", "valence_top_at": "Γ", "conduction_bottom_at": "A", "least_direct_gap_eV": 2.15, "least_direct_gap_at": "Γ", "numerical_error_eV": 0.06, "quasiparticle_weight_at_valence_top": 0.76, "quasiparticle_weight_at_conduction_bottom": 0.78, "gap_between_the_same_states_in_r²SCAN_eV": 0.76, "gap_between_the_same_states_with_bare_exchange_eV": 6.1, "band_gap_with_spin_orbit_eV": 1.53, "least_direct_gap_with_spin_orbit_eV": 2.13}, "structure": {"cell": {"a": 8.045, "c": 6.025}, "sites": [["Sr", "3f", 0.3049, 0, 0], ["Sr", "3g", 0.6399, 0, 0.5], ["P", "2e", 0, 0, 0.3133], ["P", "4h", "1/3", "2/3", 0.1919]], "relaxed_in": "r²SCAN+rVV10", "starting_structure": "a measured one from the Crystallography Open Database"}, "ground_state": {"method": "r²SCAN+rVV10", "program": "dft", "energy_above_hull_meV_per_atom": 0, "band_gap_eV": 0.73, "magnetic_order": "none"}, "notes_on_the_results": {"notes": ["G₀W₀ starts from r²SCAN without rVV10, whose gap on this structure is 0.76 eV.", "On 64 k-points, with the screening and the empty bands cut off at 100 eV, G₀W₀'s gap is an unconverged 1.49 eV. Extrapolating the mesh, from 27 and 64 points, changes that by −0.02 eV. Extrapolating the basis, by runs with harder PAW files and cutoffs of up to 260 eV on a coarser mesh, and by a remainder that is fitted to higher cutoffs in small cells, changes it by +0.06 eV. The numerical error is about ±0.06 eV, mostly from the basis.", "Spin–orbit coupling changes r²SCAN's gap by under 0.02 eV."]}, "run_times": {"this_property": ["G₀W₀@r²SCAN quasiparticle energies with their ground state, 4 runs (12 atoms): from 14 s (2 k-points, 812 bands, 100 eV screening cutoff) to 78 s (3×3×3 k-mesh, 812 bands, 100 eV screening cutoff) on 4 vCPUs (AMD EPYC), summing to 2.5 min.", "G₀W₀@r²SCAN quasiparticle energies with their ground state, 2 runs (12 atoms): 44 s (2 k-points, 3,260 bands, 260 eV screening cutoff) and 61 s (4×4×4 k-mesh, 812 bands, 100 eV screening cutoff) on 16 vCPUs (AMD EPYC).", "r²SCAN+rVV10 single point with band energies (12 atoms, 80 k-points, bands at 13 k-points): 14 s on 4 vCPUs (AMD EPYC).", "r²SCAN single point, 2 runs (12 atoms): 9 s (36 k-points) and 14 s (150 k-points) on 4 vCPUs (AMD EPYC).", "r²SCAN single point with band energies (12 atoms, 80 k-points, bands at 64 k-points): 10 s on 16 vCPUs (AMD EPYC).", "r²SCAN single point with band energies, 2 runs (12 atoms, 80 k-points): 14 s (bands at 11 k-points) and 16 s (bands at 23 k-points) on 4 vCPUs (AMD EPYC).", "r²SCAN+SOC single point with band energies (12 atoms, 80 k-points, with a search for the band edges over many further k-points): 19 s on 16 vCPUs (AMD EPYC).", "Together these used 50 vCPU-minutes."]}}